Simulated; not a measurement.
{"film": "amorphous Ga–Zn oxide (Ga:Zn = 1:5)", "defect": "an oxygen vacancy", "method": "Plane-wave PAW DFT in VASP 6.6.1, with the potentials In_d, Ga_d_GW, Zn, O and H, at 450 eV, in a periodic amorphous cell of about 72 metal atoms, made self-consistent at the one k-point (¼, ¼, ¼). Each run begins with a rough one in PBEsol, which in a charged cell gives a BRMIX warning, as it starts from neutral atoms. Every run is a single point at a structure that r²SCAN relaxed in our DFT code, in a cell that a learned potential had quenched. A defect's structure is a minimum from a search about one site. It needn't be the lowest there, nor its charge the stable one. The cell has one defect for about 100 O, and a uniform background cancels any charge. Its O are matched to the perfect film's by the least movement, which also names any vacant site, and a distance from the defect is from the nearest of that site and its H. The O K edge is the absorption of X-rays by one O's 1s electron, in the dipole approximation, as the mean of three polarisations. The cell is made self-consistent, without spin, with a whole 1s electron or half of one taken from that O and from the cell, in the meta-GGA r²SCAN or LAK. With that density held, the empty levels are found at four special k-points. A line's energy is its level, plus the cost in total energy of the whole hole in the same functional, plus one constant for each method, which puts crystalline ZnO's highest peak at 537.6 eV, the median of seven published spectra, which span 1.1 eV. Lines are Gaussians, 1 eV wide at half height, and there are no vibrations or excitations of a second electron. Everything is for 528 to 548 eV. The edge is where the cross-section first reaches 0.25 Mb, the mean energy is weighted by it, and a peak is a maximum that stands out by 3% of the highest. An initial-state shift is the depth of r²SCAN's 1s level with no hole, less the mean in the perfect cell. For that, the levels of the half of the atoms that lie furthest from the defect are aligned with the perfect cell's. The O is the hydroxyl's, or at a vacancy the one within 4 Å whose level the vacancy changes most, up or down. It's compared with the O at the same site of the perfect film. A film's spectrum would be the mean over all its O. The initial-state shifts aren't corrected for the charged defect's periodic images or background. In, Ga and Zn count as bonded to O within 2.65, 2.35 and 2.5 Å, and to H within 2.45, 2.2 and 2.25, and H to O within 1.3.", "film's_making": "The film is modelled by 7 cubic, periodic and stoichiometric cells of 150 atoms, with no surface and no hydrogen of their own. A learned potential cooled each from a melt, at 30 K/ps from 1,900 to 700 K, at no pressure. Most compositions were cooled more slowly, but those like this one then tend to crystallise. 1 more of this film's cells was dropped for beginning to crystallise. r²SCAN relaxed the cells to zero pressure, though a cube keeps a shear stress of about 1 GPa, and aged them: it put a vacancy (neutral, and +2) or a proton at each O, or a hydride beside each metal atom, relaxed, undid that and relaxed again, and kept any form that was over 0.04 eV lower with no O–O or metal–metal bond. A wider search can still find lower ones. A sputtered or ALD film isn't made so, and its structure may differ.", "known_errors": "At three sites in r²SCAN with a whole hole, a 3×3×3 mesh in place of the four k-points changed the cross-section by 1% on average, and moved the edge and peaks by at most 0.1 eV, though a faint peak can come or go. No larger cell was tried, and no second code has repeated a spectrum.", "lab_check": "Six measured peaks of crystalline β-Ga₂O₃, In₂O₃ and Mg(OH)₂ were compared with our nearest ones. On the scale that we had fixed beforehand, from the highest peaks of ZnO and MgO, r²SCAN's with a whole hole were 1.0 eV off on average, or 30% of the peaks' spacing, which misses our bar of 15%. That matched different peaks of MgO, so after seeing the spectra we set the scale here on ZnO alone. On it the miss is 0.5 eV (15%) with a whole hole in either functional, which is no fresh test. Half a hole does as well on the oxides, but gives no separate first peak in the hydroxide. The heights weren't checked, and we found no measured spectrum of a film like these or of a defect.", "series": "O K edges: oxygen vacancies in amorphous Ga–Zn oxide (Ga:Zn = 1:5)", "cell": {"name": "cell 1, site 76", "atoms_with_no_defect": "Ga12 Zn60 O78", "side_Å": 12.43, "film's_density_g/cm³": 5.27}, "charge": "+2", "metals_about_the_vacant_site_in_the_perfect_film": "Zn4", "atoms_within_4_Å_of_the_defect_or_described_below,_by_their_numbers_in_this_cell,_xyz_in_Å": "the vacant site: 0.00 0.00 0.00; Zn 45: -1.27 -0.35 -1.36; Zn 66: -1.26 -0.66 1.94; O 131: 0.16 -1.55 -1.85; O 116: -1.68 1.44 -1.27; Zn 21: 1.87 -1.73 -0.96; Zn 30: -0.05 2.44 -1.27; O 144: 2.55 -0.93 0.78; O 87: -1.59 1.23 2.01; O 74: 0.31 2.83 0.57; O 101: -2.26 -1.94 -0.81; Ga 11: 0.00 2.21 2.20; O 123: 0.12 -1.82 2.54; Zn 16: -2.77 1.66 0.37; O 146: 1.32 1.13 2.91; Zn 47: 1.85 -2.54 1.70; Zn 15: -0.87 -3.21 -1.42; Zn 55: 2.97 0.20 2.31; O 111: -3.02 -1.26 2.04; Zn 32: 0.53 -1.04 -3.71; O 103: 1.65 2.98 -1.96; Zn 61: 0.74 -0.52 3.89", "about_this_form": ["The film doesn't go back once this defect is undone, so its changes include a lasting rearrangement."], "O": "atom 87", "is": "the most changed O within 4 Å", "neighbours_(and_how_many_O_each_metal_has)": "Ga at 1.87 Å (4 O), Zn at 1.91 Å (3 O), Zn at 2.07 Å (4 O), Zn at 2.10 Å (4 O)", "from_the_defect_Å": 2.84, "in_the_perfect_film": "Ga at 1.83 Å (4 O), Zn at 2.00 Å (4 O), Zn at 2.01 Å (4 O), Zn at 2.30 Å (5 O)", "moved_from_there_Å": 1.05, "initial-state_shift_in_r²SCAN_eV": 0.63, "of_which_the_change_from_the_perfect_film_eV": 0.87, "absorption_in_the_perfect_film": {"cross-section_in_Mb_at_every_0.5_eV_from_528_eV": {"r²SCAN, whole hole": "0.00 0.00 0.00 0.00 0.00 0.01 0.03 0.09 0.20 0.34 0.50 0.70 0.87 1.00 1.07 1.05 1.01 1.01 0.96 0.80 0.65 0.61 0.71 0.79 0.74 0.62 0.48 0.41 0.40 0.41 0.38 0.36 0.32 0.30 0.29 0.29 0.28 0.27 0.26 0.25 0.27", "r²SCAN, half a hole": "0.00 0.00 0.00 0.00 0.01 0.03 0.07 0.14 0.22 0.33 0.47 0.62 0.75 0.85 0.94 1.01 1.12 1.29 1.24 0.97 0.80 0.80 0.91 1.01 1.02 0.83 0.64 0.58 0.56 0.52 0.49 0.44 0.40 0.38 0.37 0.35 0.33 0.30 0.28 0.29 0.32", "LAK, whole hole": "0.00 0.00 0.00 0.00 0.00 0.01 0.04 0.10 0.20 0.34 0.50 0.69 0.83 0.96 1.06 1.03 0.98 0.99 0.92 0.75 0.61 0.60 0.69 0.75 0.69 0.59 0.47 0.40 0.40 0.39 0.37 0.35 0.32 0.30 0.28 0.28 0.27 0.26 0.25 0.24 0.27"}, "peaks_in_eV_(and_Mb)": {"r²SCAN, whole hole": "535.1 (1.07), 539.5 (0.79)", "r²SCAN, half a hole": "536.6 (1.30), 539.8 (1.04)", "LAK, whole hole": "535.1 (1.06), 539.4 (0.75)"}, "edge_eV": {"r²SCAN, whole hole": 532.2, "r²SCAN, half a hole": 532.14, "LAK, whole hole": 532.19}, "mean_energy_eV": {"r²SCAN, whole hole": 538.37, "r²SCAN, half a hole": 538.72, "LAK, whole hole": 538.35}}, "absorption_with_the_defect": {"cross-section_in_Mb_at_every_0.5_eV_from_528_eV": {"r²SCAN, whole hole": "0.00 0.00 0.00 0.00 0.00 0.00 0.04 0.13 0.24 0.43 0.58 0.62 0.68 0.81 0.94 0.95 0.90 0.93 1.09 1.10 0.85 0.64 0.58 0.57 0.56 0.53 0.55 0.56 0.55 0.52 0.45 0.37 0.37 0.39 0.37 0.32 0.30 0.30 0.31 0.31 0.29", "r²SCAN, half a hole": "0.00 0.00 0.00 0.00 0.00 0.02 0.08 0.18 0.34 0.47 0.54 0.57 0.58 0.70 0.84 0.91 0.91 1.00 1.27 1.42 1.15 0.84 0.74 0.74 0.72 0.71 0.72 0.72 0.72 0.65 0.52 0.48 0.51 0.48 0.43 0.39 0.37 0.38 0.38 0.35 0.32", "LAK, whole hole": "0.00 0.00 0.00 0.00 0.00 0.01 0.07 0.17 0.28 0.45 0.54 0.58 0.65 0.79 0.91 0.92 0.89 0.93 1.06 1.04 0.80 0.61 0.55 0.55 0.54 0.52 0.54 0.54 0.52 0.50 0.43 0.36 0.36 0.37 0.35 0.31 0.29 0.29 0.30 0.30 0.28"}, "peaks_in_eV_(and_Mb)": {"r²SCAN, whole hole": "535.3 (0.96), 537.2 (1.14)", "r²SCAN, half a hole": "537.4 (1.43)", "LAK, whole hole": "535.2 (0.93), 537.2 (1.09)"}, "edge_eV": {"r²SCAN, whole hole": 532.03, "r²SCAN, half a hole": 531.73, "LAK, whole hole": 531.9}, "mean_energy_eV": {"r²SCAN, whole hole": 538.66, "r²SCAN, half a hole": 538.97, "LAK, whole hole": 538.6}}, "change_from_the_perfect_film_eV": {"edge": {"r²SCAN, whole hole": -0.17, "r²SCAN, half a hole": -0.42, "LAK, whole hole": -0.29}, "mean energy": {"r²SCAN, whole hole": 0.29, "r²SCAN, half a hole": 0.25, "LAK, whole hole": 0.25}}, "run_times": ["r²SCAN ground state, with core levels and field gradients, in VASP, 2 runs (149 to 150 atoms): 291 to 427 s each on 16 vCPUs (AMD EPYC, Intel Xeon).", "r²SCAN single point with a core hole, and its absorption at that density, in VASP, 2 runs (149 to 150 atoms): 1,126 to 1,872 s each on 16 vCPUs (AMD EPYC, Intel Xeon).", "r²SCAN single point with half a core hole, and its absorption at that density, in VASP, 2 runs (149 to 150 atoms): 1,396 to 2,016 s each on 16 vCPUs (AMD EPYC).", "LAK single point with a core hole, and its absorption at that density, in VASP, 2 runs (149 to 150 atoms): 1,160 to 1,662 s each on 16 vCPUs (Intel Xeon).", "LAK ground state, with core levels and field gradients, in VASP, 2 runs (149 to 150 atoms): 472 to 631 s each on 16 vCPUs (AMD EPYC)."]}